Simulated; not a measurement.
{"formula": "TaMnAl", "space_group": "R-3m", "property": "Bader charges", "method": {"name": "r²SCAN, with Bader's analysis of the density", "program": "our DFT code", "known_error": "In our tests on over 100 crystals, our DFT code's and VASP's mean charges of an element differed by 0.01 e in the median, and by about 0.3 e at most, in perchlorates, where our DFT code's match a calculation with all the electrons."}, "notes": ["Sites are numbered by element in the order of the structure's list, and are given only where an element's atoms differ by 0.05 e or more.", "A range is over the atoms of one site, which the magnetic order or its distortion makes unlike.", "A Bader charge is not an oxidation state: in a salt it's usually smaller, and in an alloy it also counts how the atoms share the space.", "Our own script averages the atoms' charges, and gives any maximum of the density on a bond between two like atoms of a non-metal or metalloid to those atoms.", "Electrons between the atoms, as in an electride, count as an atom's unless the density has a maximum there.", "The values leave out spin–orbit coupling.", "The remaining notes are on the crystal's structure and ground state.", "r²SCAN can give a metal moments that are too large, or that the real one lacks, and can choose the wrong order."], "caution": "The crystal's structure or ground state is in some doubt; see the notes after the results.", "structure": {"cell": {"a": 5.007, "c": 36.911}, "sites": [["Ta", "6c", 0, 0, 0.2369], ["Ta", "6c", 0, 0, 0.3183], ["Ta", "6c", 0, 0, 0.4574], ["Mn", "18h", 0.1602, 0.8398, 0.612], ["Al", "3a", 0, 0, 0], ["Al", "6c", 0, 0, 0.1079], ["Al", "9d", 0.5, 0, 0.5]], "relaxed_in": "r²SCAN", "starting_structure": "a calculated one from the Alexandria database"}, "values": {"mean_charges_e": {"Ta": 0.43, "Mn": -0.61, "Al": 0.18}, "charges_of_unlike_sites_e": {"Ta1": 0.46, "Ta2": 0.56, "Ta3": 0.26, "Mn": {"from": -0.64, "to": -0.55}, "Al1": 0.84, "Al2": 0.82, "Al3": {"from": -2.29, "to": 0.45}}, "mean_basin_volumes_Å3": {"Ta": 17.5, "Mn": 14.5, "Al": 12.4}}, "ground_state": {"method": "r²SCAN", "program": "our DFT code", "energy_above_hull_meV_per_atom": 66, "magnetic_order": "antiferromagnetic"}, "notes_on_the_results": {"notes": ["The remaining notes are on the crystal's structure and ground state.", "The crystal lies 66 meV per atom above another structure of this formula, one from Alexandria in space group Imma.", "A non-collinear magnetic order, of which none was calculated, is likely to be lower.", "In its magnetic order, a distortion strains the crystal by up to 0.8% and shifts atoms by up to 0.04 Å, which is averaged out in the structure that is given."]}, "run_times": {"this_property": ["Our DFT code, r²SCAN single point with Bader charges (18 atoms, 432 k-points, spin-polarised): 3.3 min on 16 vCPUs (Intel Xeon)."]}}